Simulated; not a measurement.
{"formula": "Sr2NiReO6", "space_group": "I4/m", "property": "electric field gradients and quadrupole couplings", "method": {"name": "r²SCAN+U (U = 2.4 eV on Ni)", "program": "our DFT code", "known_error": "In our tests on 74 crystals, none a known magnet or with a U, 83 quadrupole couplings lay typically 10% from the measured ones, but small ones can be far off, and in four salts with nearly degenerate d orbitals Fe's Mössbauer splittings were mostly 1.6 to 3 times too large."}, "notes": ["The gradients are for atoms at rest. Vzz is the tensor's principal value of largest size. A coupling is the size of eQVzz/h, for the isotope's tabulated quadrupole moment Q (Stone, IAEA, INDC(NDS)-0833, 2021). A site's number counts its element's sites in the structure's order. The gradients are calculated with harder PAW data than usual, which can change the gradients at elements other than Re by about a tenth.", "Spin–orbit coupling is left out, which can move the gradients at and beside Re. In our tests it moved some heavy elements' by next to nothing, and Bi's in Bi₂Se₃ by over half.", "The gradient at Ni is less sure than the known error says. In our repeats of gradients over 0.3 × 10²¹ V/m² that passed our other checks, our DFT code's and VASP's sizes differed by over a quarter at 17 of 48 sites of Ni and 12 of 44 of Ir, against 4% of all others.", "The gradients are those of the magnetic state, whose order, uneven filling of the orbitals or slight distortion can give a site a gradient or an asymmetry that the structure's symmetry forbids. Where it makes a site's atoms differ, the largest is given. An NQR line leaves out the hyperfine field of that order, which would split it.", "The remaining notes are on the crystal's structure and ground state.", "The magnetic orders were compared without spin–orbit coupling, which is strong on Re, and can change which is lowest.", "r²SCAN+U can choose the wrong magnetic order, or give one to a crystal that really has none."], "caution": "Some of these results are doubtful; see the notes after them.", "values": {"sites": {"Sr": {"Vzz_1e21_V_per_m2": -2.25, "asymmetry": 0.0, "isotope": "87Sr", "quadrupole_coupling_size_MHz": 16.6, "highest_NQR_line_MHz": 2.77}, "Ni": {"Vzz_1e21_V_per_m2": 0.3, "asymmetry": 0.0, "isotope": "61Ni", "quadrupole_coupling_size_MHz": 1.17, "highest_NQR_line_MHz": 0.587}, "Re": {"Vzz_1e21_V_per_m2": -5.66, "asymmetry": 0.0, "Vzz_axis": "along c (towards a neighbouring O)", "isotope": "187Re", "quadrupole_coupling_size_MHz": 266, "highest_NQR_line_MHz": 79.7}, "O1": {"Vzz_1e21_V_per_m2": 5.15, "asymmetry": 0.0, "isotope": "17O", "quadrupole_coupling_size_MHz": 3.19, "highest_NQR_line_MHz": 0.957}, "O2": {"Vzz_1e21_V_per_m2": 4.0, "asymmetry": 0.41, "isotope": "17O", "quadrupole_coupling_size_MHz": 2.48, "highest_NQR_line_MHz": 0.72}}}, "structure": {"cell": {"a": 5.515, "c": 8.012}, "sites": [["Sr", "4d", 0, 0.5, 0.25], ["Ni", "2a", 0, 0, 0], ["Re", "2b", 0, 0, 0.5], ["O", "4e", 0, 0, 0.2577], ["O", "8h", 0.2228, 0.2953, 0]], "relaxed_in": "r²SCAN+U (U = 2.4 eV on Ni)", "starting_structure": "a measured one from the Crystallography Open Database"}, "ground_state": {"method": "r²SCAN+U", "program": "our DFT code", "energy_above_hull_meV_per_atom": 8, "magnetic_order": "ferromagnetic", "kind_of_order_is_decided_in_this_method": false}, "notes_on_the_results": {"notes": ["By Löwdin's projections, Re's d orbitals hold 4.67 electrons, and dxy + dx²−y² − (dxz + dyz)/2 − dz² is −0.24, with z along the axis of Vzz. These counts move charge from anions to cations, so they compare only between sites with like neighbours, and to about 0.03 electron. A positive imbalance makes Vzz more positive, but uneven p orbitals, which aren't counted, often outweigh it.", "At Sr, Ni, O1 and O2, a coarser mesh of k-points may change the gradient by up to a quarter, or by 0.04 × 10²¹ V/m² where it is small.", "The remaining notes are on the crystal's structure and ground state.", "The lowest calculated mixture of competing phases rests on the fitted energy of Ni, with which that metal's compounds are usually off by 0.1 eV for each of its atoms, and seldom by over 0.3. Alloys and other metal-rich compounds of Ni are left out in r²SCAN+U, and one of them might lower the mixture.", "The magnetic order is undecided, since the lowest states are too close to rank with confidence.", "The Re ions lie on a symmetry axis and, by a rough count from the net moment, may have their d level partly filled. Uniform strains that split it led to no clearly lower state, but no run started from a Jahn–Teller distortion that alternates from ion to ion. So r²SCAN+U could have missed a gap that needs such a distortion, or an order of the orbitals or charges.", "The electrons with a U may settle in several states, and this is the lowest that a search found in this cell.", "The crystal comes out as a metal with its U, which suits insulators: a U favours moments, and an order of charges or orbitals that would open a gap can be missed."]}, "run_times": {"this_property": ["Our DFT code, r²SCAN+U single point with electric field gradients, 2 runs (10 atoms, spin-polarised, 800 eV cutoff): 83 s (12×12×12 k-mesh) and 2.2 min (15×15×15 k-mesh) on 16 vCPUs (AMD EPYC).", "Our DFT code, r²SCAN+U single point (10 atoms, 1,024 k-points, spin-polarised): 32 s on 16 vCPUs (AMD EPYC).", "Together these used 66 vCPU-minutes."]}}